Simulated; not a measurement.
{"property": "XPS core-level shifts at a defect", "host": "Hf₀.₅Zr₀.₅O₂ in hafnia's polar orthorhombic form, with Hf and Zr in alternate (001) planes", "formula": "HfZrO4", "space_group": "Pc", "defect": "Si on a site of Hf", "symbol": "Si_Hf(0)", "charge": 0, "series": ["Core-level shifts of the host's atoms around a guest on a site of Hf in Hf₀.₅Zr₀.₅O₂ in hafnia's polar orthorhombic form, with Hf and Zr in alternate (001) planes"], "method": "Every value is calculated by DFT, and not measured, in the plane-wave PAW program VASP 6.6.1. The cell has 144 sites, on a lattice from r²SCAN in our DFT code, with one mean-value k-point, a cutoff of 410 eV and the PAW files Hf_sv_GW, O, Si_GW and Zr_sv. The start is the lowest state of this charge in an earlier search of many sites, shapes and spins, in r²SCAN and HSE06. Its relaxation is in the meta-GGA r²SCAN, as a closed shell. That state's bonds, charges and core levels are used to choose at most three atoms, within 5.5 Å of the defect. On that structure, r²SCAN, the screened hybrid HSE06 and the GGA PBEsol give each one's binding energy as the difference of two total energies (ΔSCF), without and with a whole core hole. Its electron leaves the cell, the valence electrons relax, and the atoms and the other core electrons are held. The hole has no spin, and there is no spin–orbit coupling. Such an energy holds a constant of the PAW file, so only its shift is given, from a reference in the same supercell. Our own code aligns each cell with the perfect one by its far atoms' core levels, and takes out the potential of a charged defect's images, as Kumagai and Oba's point charges (Phys. Rev. B 89, 195205) in the crystal's calculated static permittivity. Bader charges are from critic2, with the smooth valence density summed in the whole density's basins, so they can differ from all-electron ones. The warm-ups start from neutral atoms' density, which in a charged cell draws a harmless warning from VASP's mixer (BRMIX).", "definitions": "A positive shift is to a higher binding energy. It's that between two peaks of one sample, with one Fermi level, in the limit of few defects. A defect that moves the Fermi level also moves all the peaks together, which isn't counted. A charged defect's own potential is counted, with no screening by free carriers or by a nearby defect of the other sign. The initial-state part is from the Kohn–Sham core level in the ground state, and the screening part is the rest, which is negative where the electrons screen the hole better than at the reference. The final state is the one that an SCF with a closed shell reached, and there are no satellites, widths or intensities. Few atoms lie beside a dilute defect, so a shift doesn't show that its peak could be seen. A small v is a vacancy.", "lab_check": "This method missed its lab check, whose mark was a mean miss of 25%. On 36 shifts of a host's atom with one or two known bonds changed, r²SCAN's mean miss was 0.63 eV, or 56% of the measured shifts' mean size (59% in HSE06 and 52% in PBEsol). Of the 34 that were measured at 0.3 eV or more, it gave 33 the right sign and 1 almost no shift, but it gave the smaller shift of Si–H in silicon the wrong sign. All are lines of O, C, Si, Ge or As, so no metal's line was checked, and none was measured at a lone defect in a bulk crystal. They are of the same bond at a surface, at an interface or in a film, where its strain, screening and charge differ. Our shift was too large in 13 of the 14 where our defect was charged (mostly O–H), and too small in 15 of the 22 where it was neutral. On 6 shifts between two forms of a guest, mostly in heavily doped or implanted samples, r²SCAN's mean miss was 2.55 eV (89%), with every sign right. Most of that miss is from two shifts in SiO₂ between forms of opposite charge, which it made about 2.5 times too large.", "known_error": "In our tests in r²SCAN, a cell about twice as large moved 35 shifts at 16 charged defects by a mean 0.02 eV (1.5% of their mean size) and at most 0.08, and 12 shifts at 6 neutral ones by a mean 0.04 eV (6%) and at most 0.15, at a deep defect in silicon. A cutoff of 600 eV with harder PAW files for the light elements moved 20 shifts by a mean 0.01 eV (0.7%). Like atoms' core levels in the perfect cells differ by up to 0.04 eV, and mostly by under 0.01, so a shift of under 0.1 eV means little. Searching 61 defects again, with three times the random moves, found a lower state at 7 of their 183 stable charges (4%).", "notes": ["Si's own line isn't given, as this defect is the reference for Si's other forms in this crystal."], "lines": [{"line": "O 1s", "atom": "O2", "which": "the O whose bonds the defect changes most, or one of several such, which is on or near a site of its own, 1.6 Å from the nearest part of the defect", "neighbours_in_r²SCAN": "1 Si at 1.62 Å, 1 Hf at 2.28 Å and 1 Zr at 2.30 Å", "Bader_charge_in_r²SCAN_e": -1.51, "against": "the line of O on the same kind of site in the perfect crystal", "shift_eV": {"r²SCAN": 1.19, "HSE06": 1.2, "PBEsol": 1.1}, "shift_from_the_mean_line_of_all_its_sites_eV": {"r²SCAN": 0.97, "HSE06": 0.96, "PBEsol": 0.88}, "agreement_between_methods": "The three methods agree on the sign. They span 0.10 eV, or 9% of their mean size.", "parts_in_r²SCAN_eV": {"initial_state": 0.71, "screening": 0.48}, "alignment_and_images_included_in_r²SCAN_eV": -0.05, "reference_sites_in_r²SCAN": [{"share": 0.25, "neighbours": "2 Hf at 2.12 to 2.24 Å and 2 Zr at 2.15 to 2.26 Å", "Bader_charge_e": -1.34, "shift_from_the_mean_eV": 0.21}, {"share": 0.25, "neighbours": "2 Hf at 2.13 to 2.25 Å and 2 Zr at 2.13 to 2.26 Å", "Bader_charge_e": -1.34, "shift_from_the_mean_eV": 0.23}, {"is_this_atom's": true, "share": 0.25, "neighbours": "2 Hf at 2.04 to 2.13 Å and 1 Zr at 2.17 Å", "Bader_charge_e": -1.32, "shift_from_the_mean_eV": -0.22}, {"share": 0.25, "neighbours": "2 Zr at 2.04 to 2.16 Å and 1 Hf at 2.13 Å", "Bader_charge_e": -1.32, "shift_from_the_mean_eV": -0.22}]}, {"line": "O 1s", "atom": "O5", "which": "of the O at and around the defect, the one with the largest initial-state shift, which is on or near a site of its own, 1.7 Å from the nearest part of the defect", "neighbours_in_r²SCAN": "1 Si at 1.71 Å, 2 Zr at 2.17 to 2.37 Å and 1 Hf at 2.22 Å", "Bader_charge_in_r²SCAN_e": -1.51, "against": "the line of O on the same kind of site in the perfect crystal", "shift_eV": {"r²SCAN": 1.65, "HSE06": 1.71, "PBEsol": 1.55}, "shift_from_the_mean_line_of_all_its_sites_eV": {"r²SCAN": 1.43, "HSE06": 1.47, "PBEsol": 1.33}, "agreement_between_methods": "The three methods agree on the sign. They span 0.16 eV, or 10% of their mean size.", "parts_in_r²SCAN_eV": {"initial_state": 1.14, "screening": 0.51}, "alignment_and_images_included_in_r²SCAN_eV": -0.05, "reference_sites_in_r²SCAN": [{"share": 0.25, "neighbours": "2 Hf at 2.12 to 2.24 Å and 2 Zr at 2.15 to 2.26 Å", "Bader_charge_e": -1.34, "shift_from_the_mean_eV": 0.21}, {"share": 0.25, "neighbours": "2 Hf at 2.13 to 2.25 Å and 2 Zr at 2.13 to 2.26 Å", "Bader_charge_e": -1.34, "shift_from_the_mean_eV": 0.23}, {"share": 0.25, "neighbours": "2 Hf at 2.04 to 2.13 Å and 1 Zr at 2.17 Å", "Bader_charge_e": -1.32, "shift_from_the_mean_eV": -0.22}, {"is_this_atom's": true, "share": 0.25, "neighbours": "2 Zr at 2.04 to 2.16 Å and 1 Hf at 2.13 Å", "Bader_charge_e": -1.32, "shift_from_the_mean_eV": -0.22}]}, {"line": "O 1s", "atom": "O7", "which": "of the O at and around the defect, the one with the largest negative initial-state shift, which is on or near a site of its own, 2.4 Å from the nearest part of the defect", "neighbours_in_r²SCAN": "2 Zr at 2.04 to 2.17 Å and 1 Hf at 2.07 Å", "Bader_charge_in_r²SCAN_e": -1.3, "against": "the line of O on the same kind of site in the perfect crystal", "shift_eV": {"r²SCAN": -0.77, "HSE06": -0.83, "PBEsol": -0.75}, "shift_from_the_mean_line_of_all_its_sites_eV": {"r²SCAN": -0.55, "HSE06": -0.59, "PBEsol": -0.52}, "agreement_between_methods": "The three methods agree on the sign. They span 0.08 eV, or 10% of their mean size.", "parts_in_r²SCAN_eV": {"initial_state": -0.71, "screening": -0.06}, "alignment_and_images_included_in_r²SCAN_eV": -0.05, "reference_sites_in_r²SCAN": [{"share": 0.25, "neighbours": "2 Hf at 2.12 to 2.24 Å and 2 Zr at 2.15 to 2.26 Å", "Bader_charge_e": -1.34, "shift_from_the_mean_eV": 0.21}, {"is_this_atom's": true, "share": 0.25, "neighbours": "2 Hf at 2.13 to 2.25 Å and 2 Zr at 2.13 to 2.26 Å", "Bader_charge_e": -1.34, "shift_from_the_mean_eV": 0.23}, {"share": 0.25, "neighbours": "2 Hf at 2.04 to 2.13 Å and 1 Zr at 2.17 Å", "Bader_charge_e": -1.32, "shift_from_the_mean_eV": -0.22}, {"share": 0.25, "neighbours": "2 Zr at 2.04 to 2.16 Å and 1 Hf at 2.13 Å", "Bader_charge_e": -1.32, "shift_from_the_mean_eV": -0.22}]}], "structure_in_r²SCAN": {"shape": "One Si lies between the sites, with 4 O at 1.62 to 1.71 Å and 1 Zr at 2.93 Å. A 7-fold site of Hf is empty, 1.30 Å from the Si.", "largest_force_eV_per_Å": 0.03, "triplet_above_the_closed_shell_at_this_structure_and_k_point_eV": 4.53, "nearest_and_most_shifted_atoms": {"columns": "atom, x, y and z (Å from the defect's middle), Bader charge (e), and initial-state shift (eV; Hf 4f, O 1s and Zr 3d) from its own site in the perfect crystal, or for one of the defect's own atoms from its reference", "rows": ["Si1 -0.402 -0.331 0.390 +3.17 –", "O2 -0.516 -1.183 -0.980 -1.51 +0.71", "O3 0.859 -0.706 1.348 -1.51 +0.85", "O4 -0.951 1.170 0.753 -1.51 +0.81", "O5 -1.580 -1.203 1.272 -1.51 +1.14", "O6 2.169 -0.854 -1.337 -1.26 -0.60", "O7 1.620 1.852 -1.739 -1.30 -0.71", "O8 1.712 1.787 0.977 -1.29 -0.47", "O9 -1.340 1.501 -1.767 -1.28 -0.47", "Zr10 0.125 -2.510 2.274 +2.65 +0.28", "Hf11 -2.338 -2.437 -0.416 +2.63 +0.15", "Zr12 -2.681 0.394 2.250 +2.66 +0.21", "O13 -3.139 -0.705 -1.098 -1.32 +0.02", "Zr14 2.663 0.334 -2.878 +2.68 -0.34", "Zr15 0.097 2.623 -2.856 +2.68 -0.20", "Zr16 2.699 0.367 2.122 +2.67 -0.03"]}, "primitive_cell_Å": ["0.0000 5.0511 0.0000", "-0.0077 0.0000 5.0781", "5.2654 0.0000 -0.0080"], "supercell_matrix": [[-2, 1, -1], [1, -2, -1], [-1, -2, 1]], "nearest_image_Å": 12.5}, "run_times": ["r²SCAN relaxation in VASP, with core levels and a triplet's single point (144 atoms): 950 s on 16 vCPUs (AMD EPYC).", "r²SCAN relaxation of the perfect cell in VASP, with core levels (144 atoms): 748 s on 16 vCPUs (AMD EPYC).", "r²SCAN single point in VASP, and its Bader charges in critic2, 2 runs (144 atoms): 155 to 243 s each on 16 vCPUs (AMD EPYC, Intel Xeon).", "r²SCAN single points without a core hole and with each, in VASP, from a semilocal warm-up, 2 runs (144 atoms): 789 to 1,071 s each on 16 vCPUs (AMD EPYC).", "HSE06 single point without a core hole, in VASP, from a semilocal warm-up, 2 runs (144 atoms): 1,209 to 1,276 s each on 16 vCPUs (AMD EPYC, Intel Xeon).", "HSE06 single point with a core hole, in VASP, from a semilocal warm-up, 7 runs (144 atoms): 938 to 1,231 s each on 16 vCPUs (AMD EPYC, Intel Xeon).", "PBEsol single points without a core hole and with each, in VASP, from a semilocal warm-up, 2 runs (144 atoms): 361 to 459 s each on 16 vCPUs (AMD EPYC).", "PBEsol single point without a core hole, in VASP, from a semilocal warm-up (144 atoms): 122 s on 16 vCPUs (AMD EPYC)."]}